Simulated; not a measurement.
{"formula": "C12H16CaK2N12O16", "space_group": "C2/m", "property": "doping limits", "method": {"name": "r²SCAN+rVV10 supercells of the charged native defects, at one k-point, corrected for their size, and set against HSE06's band edges", "program": "VASP 6.6.1, with our DFT code for the band edges and the permittivity, and pydefect 0.10.1 for the correction", "known_error": "Where two crystals' limits differed by 0.75 eV or more, the one with the lower value had reached the higher measured carrier density in 26 of 26 p-type pairs, mostly against three oxides, and 36 of 47 n-type ones, and in wide gaps the limits can be too hopeful by 0.7 eV or more."}, "notes": ["A limit is the Fermi level at which the first of these native defects costs nothing, and says nothing of whether a dopant dissolves or is shallow.", "The remaining notes are on the crystal's structure and ground state.", "The gap in r²SCAN+rVV10 is typically 20 to 30% too narrow, by our tests."], "values": {"host_band_gap_eV": 6.2, "p_type_limit_above_valence_band_eV": null, "n_type_limit_below_conduction_band_eV": null, "growth_for_these_limits": "the only one that competing phases leave", "are_only_lower_bounds": true}, "structure": {"cell": {"a": 10.487, "b": 16.267, "c": 6.841, "beta": 97.97}, "sites": [["K", "4i", 0.3602, 0, 0.2213], ["Ca", "2a", 0, 0, 0], ["C", "4g", 0, 0.3208, 0], ["C", "4h", 0, 0.3141, 0.5], ["C", "8j", 0.1024, 0.1832, 0.5909], ["C", "8j", 0.1032, 0.1901, 0.0906], ["O", "4g", 0, 0.3962, 0], ["O", "4h", 0, 0.3894, 0.5], ["O", "4i", 0.1058, 0, 0.3318], ["O", "4i", 0.1923, 0, 0.8579], ["O", "8j", 0.1997, 0.1476, 0.676], ["O", "8j", 0.1999, 0.1538, 0.1748], ["N", "4g", 0, 0.1489, 0], ["N", "4h", 0, 0.1414, 0.5], ["N", "8j", 0.1009, 0.2681, 0.59], ["N", "8j", 0.1005, 0.2751, 0.0911], ["H", "8j", 0.0753, 0.0482, 0.398], ["H", "8j", 0.1787, 0.2986, 0.6681], ["H", "8j", 0.1776, 0.306, 0.1687], ["H", "8j", 0.2018, 0.0487, 0.7766]], "relaxed_in": "r²SCAN+rVV10", "starting_structure": "a measured one from the Crystallography Open Database"}, "ground_state": {"method": "r²SCAN+rVV10", "program": "our DFT code", "energy_above_hull_meV_per_atom": 6, "magnetic_order": "none"}, "notes_on_the_results": {"notes": ["The limits are from vacancies of K, Ca, C, O, N and H; the vacancy of a whole C₃N₃H₂O₃ ion; interstitial K, Ca, C, O, N and H; the antisites O on N, O on K, O on Ca, O on C, O on H, N on K, N on Ca, N on C, N on H, K on O, K on N, Ca on O, Ca on N, Ca on K, C on O, C on H, H on O, H on N, N on O, K on Ca, C on N, H on Ca and H on C. Of the sites of C, O, N and H, only three each were calculated. Net charges are in brackets, with any spin. With its electrons paired, each is taken at its usual charges, or, if it has none, at growing charges of both signs, up to one that is too great for it, and beyond 4 only as far as its ions' full charges lead. Unpaired electrons are tried where one of those states has a level for them. A listed state needn't be the defect's stable one anywhere in the gap, and at a high charge may include carriers that the host traps beside it. No molecular ion was calculated as an interstitial. The supercell has 118 atoms, and its images lie 10.5 Å apart. There, at one mean-value k-point, away from Γ, VASP relaxed 321 defect structures with PBEsol, and then, with r²SCAN+rVV10, each defect's best at each charge that it held. A relaxation stops, often at its first step in the second functional, once it is predicted to gain under 4 meV more in the first or 8 meV in the second, and that gain is counted. One that runs out of steps may have up to 50 meV left. The size correction (after Kumagai and Oba) uses a static permittivity of 4.0 to 9.0 by axis.", "Aligned by the mean electrostatic potential, HSE06's valence-band top lies 0.70 eV below r²SCAN+rVV10's, and its conduction-band bottom 0.47 eV above r²SCAN+rVV10's, whose gap is 5.03 eV with the supercell's settings. HSE06 can make a gap this wide too narrow, and both limits too hopeful. In our tests the limits were up to 0.7 eV too hopeful in main-group oxides and nitrides, and the gaps fell shortest in salts, while those of titanates and a tantalate were about right. The chemical potentials are bounded by the crystal's competing phases, calculated in our DFT code with r²SCAN+rVV10 at 0 K, and by H₂, N₂ and O₂ at 1000 K and 1 bar, with free energies from CODATA and the NIST-JANAF tables. Any lower form of its own formula is ignored. These energies put the crystal 4 meV per atom above its competing phases of other formulas, which is within the functional's error, so it is taken as level with them, which narrows the chemical potentials' range or fixes them.", "p-type limit: not settled, since a calculation gave no energy for the N vacancy (3+) and the atoms didn't settle around one form of the O vacancy (2+), which might pin first. The structures that did settle put it at 2.67 eV or more, counted from the valence-band top into the gap. With the Fermi level at that value, interstitial K (+) costs nothing. This is with chemical potentials, counted from the elements at 0 K, of −2.70 eV for K, −5.66 eV for Ca, 0.00 eV for C, −2.25 eV for O, −0.01 eV for N and −0.59 eV for H, in equilibrium with elemental C, solid CaCO₃ from the Materials Project, solid C₃H₃O₃N₃ from the Materials Project, solid NH₄CH₂O₂N from the Materials Project, solid KC₃H₂O₃N₃·H₂O and solid K₂C₃O₃N₃H. By these energies the crystal can't form from H₂, N₂ and O₂ at 1000 K and 1 bar (−0.71 eV for H, −1.03 eV for N and −1.10 eV for O).", "In that growth, with the Fermi level at the valence-band top, the formation energies, in the order in which the donors would pin it, are −2.67 eV for interstitial K (+), −2.00 eV for Ca on K (+), −5.93 eV for K on O (3+), −1.95 eV for interstitial H (+), −3.75 eV for interstitial Ca (2+), −1.42 eV for H on O (+), −1.33 eV for O on N (+), −1.32 eV for K on O (+), −2.47 eV for Ca on O (2+), −1.11 eV for the N vacancy (+), −2.69 eV for C on H (3+), −0.87 eV for the C₃N₃H₂O₃ vacancy (+), −1.54 eV for C on H (2+, spin 1/2), −1.39 eV for K on O (2+, spin 1/2), −1.16 eV for C on O (2+), −1.69 eV for Ca on O (3+, spin 1/2), −2.01 eV for Ca on O (4+), −0.65 eV for H on N (2+), −0.63 eV for N on H (2+), −0.61 eV for the O vacancy (2+), −0.72 eV for Ca on N (3+), 0.47 eV for Ca on N (2+, spin 1/2), 0.55 eV for the O vacancy (+, spin 1/2), 1.05 eV for N on H (+, spin 1/2), 1.21 eV for N on C (+), 1.34 eV for C on O (+, spin 1/2), 1.61 eV for H on N (+, spin 1/2), 1.82 eV for interstitial N (+), 2.56 eV for Ca on N (+), 2.96 eV for O on H (+), 7.36 eV for O on C (2+), 6.37 eV for N on Ca (+), 6.81 eV for O on Ca (+, spin 1/2), 7.34 eV for O on K (+) and 7.67 eV for O on C (+, spin 1/2). Where a defect costs more at a greater charge, by these energies it never takes that charge with the Fermi level in the gap. For a lower form of interstitial N (+), interstitial N (3+), interstitial C (4+), N on K (2+), a lower form of N on Ca (+), K on N (2+), K on N (4+), a lower form of Ca on O (4+), a lower form of Ca on N (+), a lower form of Ca on N (3+), a lower form of C on O (2+) and C on O (4+) there is only a rough estimate from PBEsol, by which each would pin the Fermi level later. Interstitial K (+) has 4 H at 2.52 to 3.37 Å, 7 O at 2.65 to 2.90 Å and 2 K at 3.20 to 3.38 Å.", "n-type limit: not settled, since a calculation gave no energy for the C vacancy (4−), interstitial O (2−) and H on C (3−) and the atoms didn't settle around one form of N on H (2−), which might pin first. The structures that did settle put it at 1.87 eV or more, counted from the conduction-band bottom into the gap. With the Fermi level at that value, N on O (−) costs nothing. This is in the same growth.", "In that growth, with the Fermi level at the conduction-band bottom, the formation energies, in the order in which the acceptors would pin it, are −1.87 eV for N on O (−), −1.80 eV for K on Ca (−), −1.61 eV for the H vacancy (−), −2.94 eV for the Ca vacancy (2−), −1.35 eV for the K vacancy (−), −0.97 eV for H on Ca (−), −0.91 eV for C on N (−), −0.95 eV for C on O (2−), 0.78 eV for N on H (2−), 0.55 eV for interstitial N (−), 1.65 eV for the N vacancy (3−), 1.12 eV for O on C (2−), 0.95 eV for C on O (−, spin 1/2), 1.00 eV for O on H (−), 1.37 eV for interstitial H (−), 1.55 eV for the Ca vacancy (−, spin 1/2), 1.85 eV for the N vacancy (−), 6.73 eV for Ca on N (3−), 3.03 eV for N on H (−, spin 1/2), 3.18 eV for O on K (−), 6.84 eV for Ca on N (2−, spin 1/2) and 4.09 eV for O on C (−, spin 1/2). For a lower form of the N vacancy (−), interstitial N (3−), a lower form of interstitial H (−), O on K (3−), O on Ca (2−), O on C (4−), O on C (6−), O on H (3−), N on K (2−), N on K (4−), N on Ca (−), N on Ca (3−), K on O (−), K on N (2−), K on N (4−), Ca on O (2−), Ca on O (4−), Ca on N (−) and a lower form of Ca on N (3−) there is only a rough estimate from PBEsol, by which each would pin the Fermi level later. N on O (−) has 1 H at 1.04 Å and 1 C at 1.28 Å, where O had 1 C at 1.25 Å, and one H atom has moved 0.8 Å towards the defect's site.", "The O vacancy (3+), O on Ca (2+), O on C (4+), O on C (3+), O on H (3+), O on H (2+), N on Ca (3+), N on Ca (2+), N on H (4+), N on H (3+), Ca on N (5+), C on O (6+) and C on O (5+) are left out, since each doesn't hold that charge here, and takes electrons from the valence band or from distant atoms. The N vacancy (2−), O on Ca (4−), O on Ca (3−), N on Ca (5−), N on Ca (4−), N on H (4−), N on H (3−), K on O (3−), K on O (2−), C on O (4−) and C on O (3−) are left out, since each doesn't hold that charge here, and gives electrons to the conduction band or to distant atoms. O on K (3+), O on K (2+) and N on K (4+) are left out, since each gave no energy, so a limit may in truth lie deeper in the gap. Whether a defect holds a charge was tested only in PBEsol or r²SCAN, so a state that is left out might be held with the Fermi level between r²SCAN's band edge and HSE06's. One of the runs for each of interstitial N (3+), O on K (+), O on Ca (2+), O on C (2+), O on H (3+), N on K (2+), N on Ca (3+), K on N (4+), Ca on N (5+), C on O (4+), C on O (6+), interstitial N (−), O on K (3−), O on Ca (4−), O on C (4−), N on K (2−), N on Ca (3−) and N on H (2−) gave no usable energy, so a cheaper form may have been missed. A hole or an electron in a wide orbital that is made of a band's own states is taken to move with that band's edge from r²SCAN to HSE06. The formation energies above include that change, which is 0.47 eV for K on O (2+, spin 1/2)."]}, "run_times": {"this_property": ["Our DFT code, r²SCAN single point, 2 runs (59 atoms): 14 s (24 k-points) and 21 s (80 k-points) on 16 vCPUs (AMD EPYC).", "Our DFT code, r²SCAN single point with band energies, 3 runs (59 atoms): from 17 s (24 k-points, bands at 32 k-points) to 23 s (36 k-points, bands at 4 k-points) on 16 vCPUs, summing to 62 s.", "Our DFT code, HSE06 single point with band energies (59 atoms, 12 k-points, bands at 3 k-points): 5.1 min on 16 vCPUs (Intel Xeon).", "Our DFT code, r²SCAN DFPT Γ-point phonons, permittivity and Born charges with their ground state (59 atoms, 24 k-points, further k-points of its own for the field's response): 4.2 min on 16 vCPUs (Intel Xeon).", "pydefect, finite-size charge corrections, 350 runs: 1 to 5 s each on 4 vCPUs, summing to 15 min.", "Our DFT code, r²SCAN DFPT permittivity and Born charges with their ground state (59 atoms, 24 k-points, further k-points of its own for the field's response): 26 s on 16 vCPUs (AMD EPYC).", "Our DFT code, RPA@r²SCAN dielectric matrix at one q-point with its ground state (59 atoms, 2 k-points, 2,411 empty bands, 100 eV screening cutoff): 3.8 min on 16 vCPUs (Intel Xeon).", "Our DFT code, DD-RSH-CAM single point (59 atoms, 12 k-points): 1.9 min on 16 vCPUs (AMD EPYC).", "Our DFT code, DD-RSH-CAM's screened stand-in single point with band energies (59 atoms, 12 k-points, bands at 3 k-points): 4.4 min on 16 vCPUs (Intel Xeon).", "Its runs, timed or not, include those on the perfect crystal, and any on an element, but not those behind its hull of competing phases."]}}